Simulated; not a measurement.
{"formula": "ZnB12O14(OH)10", "space_group": "P2_1/c", "property": "the gap in a hybrid made for molecules, with unscreened exchange at long range", "method": {"name": "a long-range corrected hybrid, starting from the crystal as relaxed in r²SCAN+rVV10", "program": "dft", "settings": {"hybrid": "CAM-B3LYP"}, "run_in": "CAM-B3LYP", "as_run": ["The DFT code calculated the crystal as relaxed in r²SCAN+rVV10, with no atom moved, in CAM-B3LYP, which has 19% exact exchange at short range and 65% at long range, with parameters fitted to molecules."], "in_general": "CAM-B3LYP (Yanai et al., 2004) and LC-ωPBE (Vydrov and Scuseria, 2006) lack a crystal's screening. Spin–orbit coupling and zero-point motion are left out. Allowing for those, in our tests CAM-B3LYP's gaps were 1 to 3 eV too wide in semiconductors and main-group oxides, and LC-ωPBE's 4 to 5, reaching 5 and 7 with partly filled d shells. CAM-B3LYP was within about 1 eV in alkali halides and alkaline-earth fluorides. The DFT code gives the levels and the moments. Our own scripts find the band edges, taking levels between the k-mesh's points from a like hybrid of shorter range."}, "notes": ["The DFT code calculated the crystal as relaxed in r²SCAN+rVV10, with no atom moved, in CAM-B3LYP, which has 19% exact exchange at short range and 65% at long range, with parameters fitted to molecules."], "values": {"band_gap_by_CAM-B3LYP_in_eV": 11.05}, "structure": {"cell": {"a": 11.416, "b": 8.519, "c": 8.615, "beta": 102.65}, "sites": [["Zn", "2a", 0, 0, 0], ["H", "4e", 0.1827, 0.117, 0.3492], ["H", "4e", 0.2093, 0.6421, 0.5066], ["H", "4e", 0.2659, 0.5925, 0.0693], ["H", "4e", 0.3235, 0.2252, 0.7043], ["H", "4e", 0.41, 0.0988, 0.9317], ["B", "4e", 0.0201, 0.247, 0.7511], ["B", "4e", 0.0861, 0.5184, 0.2037], ["B", "4e", 0.1471, 0.2039, 0.557], ["B", "4e", 0.2825, 0.0396, 0.14], ["B", "4e", 0.3512, 0.6011, 0.897], ["B", "4e", 0.4745, 0.5987, 0.7077], ["O", "4e", 0.0106, 0.0775, 0.7678], ["O", "4e", 0.0495, 0.2133, 0.1], ["O", "4e", 0.0842, 0.6762, 0.222], ["O", "4e", 0.1309, 0.202, 0.3812], ["O", "4e", 0.1606, 0.455, 0.116], ["O", "4e", 0.1864, 0.5353, 0.5252], ["O", "4e", 0.2653, 0.2142, 0.1194], ["O", "4e", 0.2751, 0.0033, 0.3042], ["O", "4e", 0.3293, 0.6539, 0.0373], ["O", "4e", 0.3985, 0.0006, 0.1103], ["O", "4e", 0.4196, 0.1422, 0.8295], ["O", "4e", 0.4514, 0.8464, 0.3483]], "relaxed_in": "r²SCAN+rVV10", "starting_structure": "a measured one from the Crystallography Open Database"}, "notes_on_the_results": {"notes": ["Band gap (CAM-B3LYP): 11.05 eV, direct, at Γ. The valence bands are as high at the zone-boundary point k = (0.5, 0, 0), to within 0.01 eV. r²SCAN+rVV10's own gap is 6.39 eV, and direct. Here k is in the reciprocal axes of the conventional cell."]}, "run_times": {"this_calculation": ["CAM-B3LYP single point (94 atoms, 8 k-points): 2.9 min on 32 vCPUs (AMD EPYC).", "The DFT code, double-range-separated hybrid single point with band energies (94 atoms, 8 k-points, bands at 4 k-points): 4.3 min on 32 vCPUs (AMD EPYC).", "Together these used 3.8 vCPU-hours."]}}